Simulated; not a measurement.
{"formula": "Ag3IrBr2Cl6", "space_group": "C2/m", "property": "magnetic ground state among collinear orders", "method": {"name": "r²SCAN+rVV10", "program": "dft", "known_error": "On oxides and halides that come out as metals without a U in our tests, it told rightly whether a magnet has a net moment or is an antiferromagnet in 25 of 44, and gave moments to 32 of 38 that have no magnetic order. Its competing phases and elements may have used any of our builds. Put on one zero, their energies agreed within 0.13 meV per atom in nine of ten, but about one magnetic run in fifty ended in another state."}, "notes": ["The moments are spins alone, and a site's is that within a sphere whose radius is about 0.4 of its atom's shortest bond.", "A label such as Ag2 counts that element's sites, in the structure's order.", "The values with spin–orbit coupling rest on a further run, with no atom moved and the spins started along c. All the others leave it out.", "The polarisation is averaged over about 0.1 eV.", "Without a U, r²SCAN+rVV10 can turn an insulating oxide or halide with moments into a metal.", "r²SCAN+rVV10 can give a metal moments that are too large, or that the real one lacks, and can choose the wrong order."], "caution": "Some of these results are doubtful; see the notes after them.", "values": {"magnetic_order": "ferromagnetic", "kind_of_order_is_decided_in_this_method": false, "net_moment_μB_per_formula_unit": 0.49, "magnetisation_T": 0.02, "site_moments_μB": {"Ag2": 0.05, "Ir": 0.09, "Br": 0.05}, "spin_polarisation_at_fermi_level_percent": 0, "with_spin_orbit": {"net_spin_moment_μB_per_formula_unit": 0.0}, "without_it_on_the_same_k_points": {"net_spin_moment_μB_per_formula_unit": 0.41}, "list_of_orders": [{"order": "parallel spins", "energy_meV_per_magnetic_atom": 0}, {"order": "no moments", "energy_meV_per_magnetic_atom": 0.5}]}, "structure": {"cell": {"a": 13.696, "b": 7.183, "c": 5.67, "beta": 91.78}, "sites": [["Ag", "2a", 0, 0, 0], ["Ag", "4f", 0.25, 0.25, 0.5], ["Ir", "2d", 0, 0.5, 0.5], ["Br", "4i", 0.1806, 0, 0.2051], ["Cl", "4i", 0.3679, 0, 0.7446], ["Cl", "8j", 0.0779, 0.2686, 0.7257]], "relaxed_in": "r²SCAN+rVV10", "starting_structure": "a calculated one from the Alexandria database"}, "ground_state": {"method": "r²SCAN+rVV10", "program": "dft", "energy_above_hull_meV_per_atom": 0}, "notes_on_the_results": {"notes": ["By their coarse meshes of k-points, the list's energies can be several meV off.", "The magnetic order is undecided, since the lowest states are too close to rank with confidence. One of them has no moments, and the values are for another.", "This is the lowest state found from seven collinear starts. The list's distances and energies, per magnetic atom, are from rougher runs with fewer k-points, on the structure relaxed from parallel spins. With the full k-points, and relaxed only where that promised a gain, the best other state lies 0.6 meV per magnetic atom higher. The atoms that count as magnetic here are 2/3 of the Ag and all of the Ir.", "Its states at the Fermi level have no value with spin–orbit coupling, since the ground state and the further runs with it and without it don't all have the same net moment, which may or may not be the coupling's doing.", "The moments vanish in a run with spin–orbit coupling, so the magnetic order that is given may exist only without it."]}}